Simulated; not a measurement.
{"formula": "Nb5Ga4", "space_group": "P6_3/mcm", "property": "relaxed structure and formation energy", "method": {"name": "r²SCAN", "program": "dft", "known_error": "On alloys and other crystals with few anions or none in our tests, it missed measured formation enthalpies by 0.05 eV per atom and volumes by 1.5% on average. Its competing phases and elements may have used one too. Put on one zero, their energies agreed within 0.13 meV per atom in nine of ten, but about one magnetic run in fifty ended in another state."}, "notes": ["A learned potential took the relaxation's first steps, and DFT finished it. No distortion of lower symmetry was looked for, except any that an order of spins or orbitals brings, so the crystal may be unstable against one.", "The hull is built from a list of measured and predicted phases of these elements, in the same method. Most of those were relaxed by a learned potential and then loosely by DFT, which in a few left the potential's cell as it was.", "In our tests the cohesive energies of 22 transition metals missed by 0.4 eV per atom on average, and a compound carries its elements' errors in proportion.", "The states at the Fermi level are averaged over about 0.1 eV.", "A label such as Nb1 counts that element's sites, in the structure's order.", "The formation energy is relative to bcc Nb and α-Ga.", "Our list of phases has no other structure of this formula, so none was compared."], "values": {"formation_energy_eV_per_atom": -0.421, "energy_above_hull_meV_per_atom": 16, "cohesive_energy_eV_per_atom": 5.26, "band_gap_eV": 0.0, "states_at_fermi_level_per_eV_per_atom": 0.37, "unenhanced_sommerfeld_coefficient_mJ_per_K2_per_mol_of_atoms": 0.87, "density_g_per_cm3": 8.28, "volume_Å3_per_atom": 16.57, "magnetic_order": "none", "dimensions_of_bonding": 3, "is_polar": false, "nearest_neighbours_Å": {"Nb–Ga": 2.61, "Nb–Nb": 2.72}, "neighbours": {"Nb1": "8 Nb (2 at 2.72 and 6 at 3.19 Å) and 6 Ga at 2.82 Å", "Nb2": "7 Ga at 2.61 to 2.85 Å and 8 Nb (4 at 3.19 and 4 at 3.51 Å)", "Ga1": "6 Nb at 2.61 Å and 2 Ga at 2.72 Å", "Ga2": "9 Nb at 2.67 to 2.85 Å"}, "lowest_mixture_of_other_formulas": [{"formula": "Nb3Ga2", "space_group": "P4/mbm", "share_of_atoms": 0.833, "formation_energy_eV_per_atom": -0.449, "structure_is_from": "the Materials Project"}, {"formula": "NbGa2", "space_group": "Pnma", "share_of_atoms": 0.167, "formation_energy_eV_per_atom": -0.378, "structure_is_by_analogy": true}], "energy_above_that_mixture_meV_per_atom": 16}, "measured": ["Measured at an unlisted temperature: a = 7.962 Å and c = 5.441 Å (Bulletin de l'Academie Polonaise des Sciences, Serie des Sciences Chimiques 21, 901, 1973; COD 1523473). The relaxed volume is 0.1% smaller. In the measured cell, the relaxed fractional coordinates put every atom within 0.01 Å of its measured place.", "Measured: volume 16.60 Å³/atom (diffraction)."], "structure": {"cell": {"a": 7.956, "c": 5.441}, "sites": [["Nb", "4d", "1/3", "2/3", 0], ["Nb", "6g", 0.2794, 0, 0.25], ["Ga", "2b", 0, 0, 0], ["Ga", "6g", 0.6153, 0, 0.25]], "relaxed_in": "r²SCAN", "before_relaxation": {"source": "a measured one from the Crystallography Open Database", "space_group": "P6_3/mcm", "cell": {"a": 7.962, "c": 5.441}, "sites": [["Nb", "4d", "1/3", "2/3", 0], ["Nb", "6g", 0.2794, 0, 0.25], ["Ga", "2b", 0, 0, 0], ["Ga", "6g", 0.6163, 0, 0.25]]}}, "notes_on_the_results": {"notes": ["The relaxed crystal is itself among the listed phases, one from the Materials Project, and the Materials Project or the COD lists a sample in its space group.", "No lower state came from starting with parallel spins."]}, "run_times": {"relaxation_and_ground_state": ["r²SCAN single point, 2 runs (18 atoms): 8 s (175 k-points, light settings) and 9 s (45 k-points, spin-polarised) on 4 vCPUs (AMD EPYC).", "r²SCAN single point, 3 runs (18 atoms): from 9 s (441 k-points) to 11 s (175 k-points, spin-polarised, light settings) on 16 vCPUs (AMD EPYC), summing to 30 s.", "r²SCAN relaxation, 2 runs (18 atoms): 7 s (175 k-points, 5 steps) and 12 s (441 k-points, 4 steps) on 16 vCPUs (AMD EPYC).", "r²SCAN single point with band energies (18 atoms, 175 k-points, bands at 96 k-points): 15 s on 16 vCPUs (AMD EPYC).", "Together these used 18 vCPU-minutes."]}}